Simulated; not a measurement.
{"formula": "Tl2U3OsO12", "space_group": "Cm", "property": "orbital make-up of the electronic states", "method": {"name": "r²SCAN, with Löwdin's projections of the states", "program": "our DFT code", "known_error": "In our tests on 61 crystals, our DFT code and VASP agreed within 0.05 eV on a centre and 1 point on a share nine times in ten, but another choice of orbitals often changes a share by 10 to 60% of itself, and typically moves a centre by 0.1 eV, or by 0.3 for an early metal's d and 0.7 for a metal's p."}, "notes": ["Our DFT code projects the states on free atoms' orbitals, made orthogonal by Löwdin's method, and our own script averages over energy, so counts and shares are approximate.", "A shell's centre is the mean energy of the middle 80% of its filled states, over all its element's atoms, and its marks are the means around their 10% and 90% points. Its count includes its share of the bonds, so a formally empty shell has one too.", "What a shell has below the lowest energy that is counted, as in the 2s bands of N, O and F, is left out, so its count can be short.", "Energies are from the Fermi level, and states are counted down to −12 eV, or −17 for Tl 6s. A shell may have gaps between its marks, so its centre is a mean and needn't be a level. Weight in a distant band can pull a mark far out, and the centre too.", "In reality the 5f states of U are much changed by spin–orbit coupling and by correlation, which are left out, so their figures are only a rough guide.", "Densities of states are of both spins, and are converged to about 5%, except beside narrow peaks and in dips. Those at the Fermi level are averaged over about 0.1 eV, so beside a steep edge they take in its tail.", "Most metals' empty p shells aren't projected on, so their neighbours' counts and shares take in part of that weight.", "The d shell of U is wide enough to take in part of the neighbours' states, so its weight in the filled states and at the Fermi level can be too high.", "These states are calculated without spin–orbit coupling, which would split Os 5d and Tl 6p.", "The remaining notes are on the crystal's structure and ground state.", "A partly filled 5f shell has several states in r²SCAN, and a calculation can end in one that is up to 0.1 eV per atom above the lowest, with another gap and another ranking of the magnetic orders. An order of the 5f electrons can distort a crystal far more here than it really does: in our tests it strained a cubic one by 3.5%.", "The ground state's moments on uranium are the spins alone, without the orbital moments that spin–orbit coupling brings. The real moments on uranium, and their order, may be quite different, or they may vanish.", "Without a U, r²SCAN can turn an insulating oxide or halide with moments into a metal.", "The magnetic orders were compared without spin–orbit coupling, which is strong on Os, and can change which is lowest.", "r²SCAN can give a metal moments that are too large, or that the real one lacks, and can choose the wrong order."], "caution": "The crystal's structure or ground state is in some doubt; see the notes after the results.", "values": {"filled_shells": {"Tl 6s": {"electrons_per_atom": 1.9, "centre_eV": -4.55, "lower_mark_eV": -6.5, "upper_mark_eV": -2.8}, "Tl 6p": {"electrons_per_atom": 0.4, "centre_eV": -3.93, "lower_mark_eV": -6.0, "upper_mark_eV": -1.8}, "U 6d": {"electrons_per_atom": 1.6, "centre_eV": -4.94, "lower_mark_eV": -6.7, "upper_mark_eV": -3.2}, "U 5f": {"electrons_per_atom": 2.5, "centre_eV": -3.16, "lower_mark_eV": -5.0, "upper_mark_eV": -0.3}, "Os 5d": {"electrons_per_atom": 5.1, "centre_eV": -5.04, "lower_mark_eV": -7.3, "upper_mark_eV": -0.9}, "O 2p": {"electrons_per_atom": 4.6, "centre_eV": -3.91, "lower_mark_eV": -6.2, "upper_mark_eV": -2.2}}, "states_at_the_fermi_level_per_eV_per_atom": 0.52, "mean_states_per_eV_per_atom_in_ranges_from_the_fermi_level": {"−1.5 to 0 eV": 0.15, "−0.3 to 0 eV": 0.19, "0 to 0.3 eV": 0.18, "0 to 1.5 eV": 0.68}, "shares_at_the_fermi_level_percent": {"U 5f": 99}, "states_at_the_fermi_level_per_eV_per_atom_of_its_element": {"Tl 6s": 0.004, "Tl 6p": 0.008, "U 6d": 0.004, "U 5f": 3.09, "Os 5d": 0.021, "O 2p": 0.003}}, "structure": {"cell": {"a": 13.074, "b": 7.848, "c": 7.649, "beta": 122.92}, "sites": [["Tl", "2a", 0, 0, 0], ["Tl", "2a", 0.2603, 0, 0.7153], ["U", "2a", 0.5643, 0, 0.686], ["U", "4b", 0.3131, 0.2514, 0.1908], ["Os", "2a", 0.5617, 0, 0.1844], ["O", "2a", 0.2407, 0, 0.1194], ["O", "2a", 0.5041, 0, 0.8892], ["O", "2a", 0.6143, 0, 0.4719], ["O", "2a", 0.885, 0, 0.2422], ["O", "4b", 0.1758, 0.3212, 0.2366], ["O", "4b", 0.1919, 0.3121, 0.8683], ["O", "4b", 0.4353, 0.1845, 0.5071], ["O", "4b", 0.438, 0.1733, 0.1153]], "relaxed_in": "r²SCAN", "starting_structure": "a calculated one from the Alexandria database"}, "ground_state": {"method": "r²SCAN", "program": "our DFT code", "energy_above_hull_meV_per_atom": 52, "magnetic_order": "antiferromagnetic", "kind_of_order_is_decided_in_this_method": false}, "notes_on_the_results": {"notes": ["Within 1.5 eV of the Fermi level the density of states, per eV and atom and averaged over about 0.1 eV, is highest (1.69) at the upper end of that range. Unaveraged, it is under 0.002, as in a gap or a very light band, from about −1.77 to −1.13 eV.", "The remaining notes are on the crystal's structure and ground state.", "The crystal's relaxation began in space group R-3m with 18 atoms in the primitive cell, and didn't keep that symmetry.", "The magnetic order is undecided, since the lowest states are too close to rank with confidence.", "The ground state's Fermi level lies less than 0.1 eV above a gap of about 0.6 eV, with 2 electrons between them for every 36 atoms, and less than 0.1 eV below a gap of about 0.4 eV, with 2 holes between them for every 36 atoms. r²SCAN puts the filled 5f levels of uranium too high and the empty ones too low, which can close a gap."]}, "run_times": {"this_property": ["Our DFT code, r²SCAN single point with density of states (36 atoms, 6×6×6 k-mesh, 11×11×11 k-mesh for the density of states, spin-polarised): 22 min on 16 vCPUs (Intel Xeon)."]}}